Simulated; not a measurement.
{"formula": "NbP2", "space_group": "C2/m", "property": "phonon spectrum", "method": {"name": "harmonic phonons by finite displacements in r²SCAN", "program": "The DFT code for the forces and phonopy 4.13 for the interpolation, with our own scripts for the force constants and sums", "known_error": "In our tests on crystals that r²SCAN makes metals without moments, the entropy at 298 K was typically 2% from the measured one and at worst 13% too low (13 crystals), the highest optical frequency at Γ, without any longitudinal shift, typically 4% and at worst 14% (14), and the zone's boundary wasn't tested."}, "notes": ["The force constants are from frozen waves at 14 distinct wavevectors, on a superlattice that is at least 13 Å across.", "The electrons are smeared by 0.15 eV, which weakens any anomaly that comes from the Fermi surface.", "The sums over the modes are given whether or not the crystal survives to each temperature, and leave out anharmonicity, thermal expansion and the electrons' part.", "The k-points can move a metal's low modes far: in our tests a denser mesh raised one by half in one metal, and made a large imaginary one real in another.", "An instability that the Fermi surface causes between the calculated wavevectors could be missed, as could a weak one to a uniform strain.", "The Debye temperature is that of a Debye spectrum with the same mean frequency, and can lie far from the usual one, which rests on the sound waves.", "The dispersion's lines are in the reciprocal axes of the conventional cell, and run from Γ up to the wave that doubles the primitive cell. A point with * is interpolated, which is least sure for the lowest branches, and can make a real mode imaginary.", "Wavevectors q are in the reciprocal axes of the conventional cell."], "caution": "Some of these results are doubtful; see the notes after them.", "structure": {"cell": {"a": 8.874, "b": 3.294, "c": 7.558, "beta": 119.06}, "sites": [["Nb", "4i", 0.1598, 0, 0.2008], ["P", "4i", 0.1332, 0, 0.5265], ["P", "4i", 0.4032, 0, 0.0988]], "relaxed_in": "r²SCAN", "starting_structure": "a calculated one from the Materials Project"}, "values": {"has_imaginary_modes": false, "highest_frequency_cm-1": 462, "optical_frequencies_at_gamma_cm-1": [175, 199, 224, 230, 256, 257, 263, 301, 306, 312, 355, 367, 386, 406, 439], "frequencies_at_zone_boundary_cm-1": {"q = (0, 0, 1/2)": [100, 110, 116, 139, 159, 189, 241, 243, 261, 270, 306, 307, 314, 364, 370, 388, 405, 436], "q = (1, 0, 1/2)": [119, 123, 184, 188, 222, 237, 239, 242, 265, 268, 269, 271, 320, 342, 351, 380, 407, 462], "q = (1, 0, 0)": [135, 144, 163, 164, 217, 224, 243, 256, 269, 273, 280, 291, 299, 350, 357, 371, 398, 457], "q = (1/2, 1/2, 1/2)": [157, 184, 191, 212, 232, 238, 258, 268, 280, 294, 300, 336, 342, 360, 360, 376, 378, 437], "q = (1/2, 1/2, 0)": [163, 176, 190, 213, 235, 240, 257, 273, 286, 296, 296, 330, 347, 352, 355, 380, 380, 438]}, "dispersion_cm-1": {"(ζ, 0, 0)": {"ζ = 0": [0, 0, 0, 175, 199, 224, 230, 256, 257, 263, 301, 306, 312, 355, 367, 386, 406, 439], "ζ = 1/4*": [49, 52, 86, 177, 190, 212, 236, 254, 261, 267, 300, 306, 309, 352, 375, 386, 403, 443], "ζ = 1/2": [92, 98, 163, 176, 188, 194, 238, 253, 258, 280, 296, 299, 302, 352, 376, 390, 394, 452], "ζ = 3/4*": [122, 132, 165, 173, 206, 226, 229, 248, 263, 285, 288, 289, 299, 351, 365, 378, 397, 456], "ζ = 1": [135, 144, 163, 164, 217, 224, 243, 256, 269, 273, 280, 291, 299, 350, 357, 371, 398, 457]}, "(0, ζ, 0)": {"ζ = 0": [0, 0, 0, 175, 199, 224, 230, 256, 257, 263, 301, 306, 312, 355, 367, 386, 406, 439], "ζ = 1/4*": [95, 122, 160, 184, 200, 226, 241, 278, 281, 292, 299, 312, 332, 356, 360, 385, 391, 433], "ζ = 1/2": [160, 198, 203, 209, 211, 247, 250, 277, 285, 287, 299, 337, 342, 342, 362, 374, 384, 438], "ζ = 3/4*": [146, 168, 187, 188, 213, 235, 255, 272, 279, 285, 300, 306, 312, 342, 347, 378, 393, 450], "ζ = 1": [135, 144, 163, 164, 217, 224, 243, 256, 269, 273, 280, 291, 299, 350, 357, 371, 398, 457]}, "(0, 0, ζ)": {"ζ = 0": [0, 0, 0, 175, 199, 224, 230, 256, 257, 263, 301, 306, 312, 355, 367, 386, 406, 439], "ζ = 1/8*": [29, 32, 46, 169, 191, 224, 234, 256, 257, 263, 297, 311, 311, 356, 368, 386, 406, 439], "ζ = 1/4*": [57, 63, 90, 154, 174, 222, 239, 247, 259, 265, 298, 310, 314, 359, 369, 387, 405, 437], "ζ = 3/8*": [83, 92, 124, 141, 154, 208, 241, 242, 261, 268, 303, 307, 315, 362, 370, 387, 405, 436], "ζ = 1/2": [100, 110, 116, 139, 159, 189, 241, 243, 261, 270, 306, 307, 314, 364, 370, 388, 405, 436]}}, "density_of_states": {"bin_width_cm-1": 25, "percent_of_modes": [0, 0, 1, 1, 3, 4, 6, 8, 6, 8, 10, 14, 7, 8, 7, 10, 1, 5, 1]}, "mean_frequency_cm-1": 278, "mean_frequency_by_element_cm-1": {"Nb": 232, "P": 301}, "debye_temperature_of_the_mean_frequency_K": 533, "widest_gap_cm-1": 25, "branch_groups": [{"branches": 17, "range_cm-1": [0, 407], "kinetic_energy_percent": {"P": 65, "Nb": 35}}, {"branches": 1, "range_cm-1": [432, 462], "kinetic_energy_percent": {"P": 97}}], "zero_point_energy_meV_per_atom": 51.7, "vibrational_free_energy_meV_per_atom": {"50 K": 52, "100 K": 51, "200 K": 42, "298 K": 24, "600 K": -69, "1000 K": -251}, "vibrational_entropy_J_per_K_mol_atoms": {"50 K": 0.6, "100 K": 3.9, "200 K": 13.2, "298 K": 21.1, "600 K": 37.1, "1000 K": 49.5}, "isochoric_heat_capacity_J_per_K_mol_atoms": {"50 K": 1.9, "100 K": 8.6, "200 K": 17.9, "298 K": 21.3, "600 K": 24.0, "1000 K": 24.6}, "isochoric_specific_heat_at_298_K_J_per_g_K": 0.413, "mean_on_site_force_constant_N_per_m": {"Nb": 330, "P": 178}, "rms_displacement_along_one_axis_at_298_K_Å": {"Nb": 0.051, "P": 0.066}, "rms_displacement_along_one_axis_at_0_K_Å": {"Nb": 0.03, "P": 0.045}, "rms_displacement_by_axis_at_298_K_Å": {"Nb": {"a": 0.05, "b": 0.051, "c": 0.052}, "P": {"a": 0.063, "b": 0.069, "c": 0.064}}}, "ground_state": {"method": "r²SCAN", "program": "dft", "energy_above_hull_meV_per_atom": 0, "magnetic_order": "none"}, "notes_on_the_results": {"notes": ["The zone's boundary is listed only where a wave doubles the cell. The softest mode there has 67% of its kinetic energy on Nb and 33% on P, and moves the atoms mostly along a. P moves furthest.", "It's calculated as a metal, without LO–TO splitting, so if the real crystal has a gap, the top of each band of modes may be too low."]}, "run_times": {"this_property": ["r²SCAN single point (6 atoms, 1,024 k-points): 26 s on 4 vCPUs (AMD EPYC).", "r²SCAN single point, 106 runs: from 12 s (6 atoms, 1,024 k-points) to 79 s (24 atoms, 256 k-points) on 16 vCPUs, summing to 61 min.", "phonopy, phonon spectrum and thermal properties from given force constants (6 atoms): 2 s on 4 vCPUs (AMD EPYC).", "phonopy, phonon density of states from given force constants (6 atoms): 1 s on 4 vCPUs (AMD EPYC).", "phonopy, phonon dispersion from given force constants (6 atoms): 1 s on 4 vCPUs (AMD EPYC).", "Together these used 16 vCPU-hours."]}}